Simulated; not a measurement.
{"formula": "ZnInAlO4", "space_group": "Cmcm", "property": "point defect", "of": {"defect": "Al vacancy"}, "method": {"name": "r²SCAN supercell at one k-point, searched from several starting structures in PBEsol, corrected for its size, and set against HSE06's band edges", "program": "VASP 6.6.1, with our DFT code for the band edges and the permittivity, and pydefect 0.10.1 for the correction", "known_error": "This sort of defect wasn't checked systematically, but donors' levels deeper than 0.1 eV were 0.4 eV from measured ones on average, and anion vacancies' 0.6 eV; formation energies were 0.5 eV off for Schottky and Frenkel pairs, nearly all in halides, and a like calculation of neutral oxygen vacancies was 0.8 eV off."}, "notes": ["Charges from +3 to −3 were calculated, in a supercell of 84 atoms whose images lie 9.7 Å apart. There, at one mean-value k-point, away from Γ, VASP relaxed 53 defect structures with PBEsol, and then, with r²SCAN, the best at each charge that the defect held. A relaxation stops, often at its first step in the second functional, once it is predicted to gain under 4 meV more in the first or 8 meV in the second, and that gain is counted. One that runs out of steps may have up to 50 meV left. The size correction (after Kumagai and Oba) uses a static permittivity of 8.0 to 18.5 by axis.", "At a charge of −1 or above, the vacancy's holes can bond the anions around it in many ways. So further starting structures brought those anions together, or moved one towards the empty site. The most promising new structures, if any, were also relaxed in r²SCAN, and count where it finds them clearly lower. A still lower one isn't ruled out.", "The remaining notes are on the crystal's structure and ground state.", "The gap of an oxide of Zn, Cd, In or tetravalent Sn in r²SCAN is often half the real one."], "caution": "Some of these results are doubtful; see the notes after them.", "structure": {"cell": {"a": 5.771, "b": 8.797, "c": 6.348}, "sites": [["Zn", "4c", 0, 0.3353, 0.25], ["In", "4a", 0, 0, 0], ["Al", "4c", 0, 0.6494, 0.25], ["O", "8f", 0, 0.2409, 0.5213], ["O", "8g", 0.2355, 0.5143, 0.25]], "relaxed_in": "r²SCAN", "starting_structure": "a calculated one from the Alexandria database"}, "values": {"host_band_gap_eV": 3.33, "stable_charges": null, "transition_levels": [{"charges": "+2/+1", "above_valence_band_eV": null, "below_conduction_band_eV": null}, {"charges": "+1/-1", "above_valence_band_eV": null, "below_conduction_band_eV": null}, {"charges": "-1/-2", "above_valence_band_eV": null, "below_conduction_band_eV": null}, {"charges": "-2/-3", "above_valence_band_eV": null, "below_conduction_band_eV": null}], "formation_energy_with_fermi_level_at_valence_band_top_eV": {"+3": 3.25, "+2": null, "+1": 3.61, "-1": null, "-2": null, "-3": 8.8}, "formation_energy_with_fermi_level_in_mid_gap_eV": null, "growth_for_these_energies": {"favours_the_defect": "most", "chemical_potentials_from_elements_at_0_K_eV": {"Al": -6.85}, "in_equilibrium_with": ["the phases into which the crystal would decompose, in its place", "O₂ gas at 1000 K and 1 bar", "solid ZnO from the Materials Project", "solid ZnAl₂O₄ from the Materials Project"]}, "opposite_growth": {"chemical_potentials_from_elements_at_0_K_eV": {"Al": -3.9}, "in_equilibrium_with": ["the phases into which the crystal would decompose, in its place", "solid In₂O₃ from the Materials Project", "solid ZnO from the Materials Project", "solid ZnAl₂O₄ from the Materials Project", "solid InO from Alexandria"], "adds_to_formation_energy_eV": 2.95}, "unpaired_electrons": {"+2": 1, "+1": 2, "-1": 0, "-2": 1, "-3": 0}}, "ground_state": {"method": "r²SCAN", "program": "our DFT code", "energy_above_hull_meV_per_atom": 92, "magnetic_order": "none"}, "notes_on_the_results": {"notes": ["Aligned by the mean electrostatic potential, HSE06's valence-band top lies 0.87 eV below r²SCAN's, and its conduction-band bottom 0.22 eV above r²SCAN's, whose gap is 2.24 eV with the supercell's settings. Unless it is said below, a deep level stays put while those edges move, so its depth changes by that edge's shift.", "At a charge of −3, one Zn atom nearby moves 1.6 Å towards the site, and then has 6 O at 2.10 to 2.36 Å, while one other Zn atom moves 1.5 Å towards the site. At a charge of −2, with one unpaired electron and 56% of the atoms' spin on three O, one Zn atom nearby moves 1.5 Å towards the site, and then has 6 O at 2.06 to 2.29 Å, while one other Zn atom moves 1.5 Å towards the site. At a charge of −1, one Zn atom nearby moves 1.5 Å towards the site, and then has 6 O at 2.04 to 2.29 Å, while one other Zn atom moves 1.5 Å towards the site. At a charge of +1, with two unpaired electrons and 64% of the atoms' spin on two O, one O atom nearby moves 1.7 Å, into the empty site, and then has 1 O at 1.32 Å. At a charge of +2, with one unpaired electron and 78% of the atoms' spin on three O, one O atom nearby moves 1.8 Å, into the empty site, and then has 2 O at 1.39 to 1.45 Å.", "At a charge of +3 it or the atoms near it can rearrange, but the best such structure that was found seems to miss being stable by 0.21 eV (which isn't settled) where it comes nearest: one O atom nearby moves 1.8 Å, into the empty site, and then has 2 O at 1.40 to 1.50 Å, while one other O atom moves 1.6 Å, and 4 atoms have between them formed 3 O–O bonds of 1.40 to 1.50 Å.", "These energies put the crystal 92 meV per atom above its competing phases of other formulas, so it is taken as level with them, which narrows the chemical potentials' range or fixes them.", "This method gives each carrier all of its band edge's move from r²SCAN to HSE06, or none of it, though a carrier may really take a part. Carriers that several atoms near the defect share are given none, which may leave the calculated state too low at a charge of +2, +1, 0, −1 and −2. So the energy at a charge of +2, 0, −1 or −2 turns on that, and isn't settled. That leaves the list of stable charges and the levels (+2/+1), (+1/−1), (−1/−2) and (−2/−3) unsettled.", "These numbers aren't settled, and are only for information. In mid-gap the formation energy came out at 3.35 eV.", "O₂ is taken as no richer than at 1000 K and 1 bar, and all else is at 0 K. With the Fermi level near enough to the conduction-band bottom its energy is below zero, so it would form until it had pushed the Fermi level back. No growth is in equilibrium with so unstable a crystal. Its own atoms' chemical potentials are on average 0.09 eV higher than those that are used, and one element's may be many times that, which would shift the formation energies, but not the levels.", "The size correction reaches 2.0 eV, so the energy at a charge of −3 is less sure. By this method, the last hole at a charge of +2 is bound hardly more deeply, if at all, than one that traps itself in the perfect crystal, which gains 0.55 eV with its self-interaction avoided. So it may belong or pass to the host, and that charge may not be stable. Each charge's spin was chosen at a k-point that splits degenerate levels, and in PBEsol unless another came close there, so a higher one may be the true one. Only the nearest neighbours are listed, so longer bonds may be left out. HSE06 often makes so wide a gap too narrow, by a few tenths of an eV or, in the widest, by over 2 eV, so levels may lie further from one edge or both than is given, and one just inside the true gap may be missed. The edges' error also passes into the formation energies of charged states, and of those with a shallow or localised carrier.", "At some charges this defect may be lower with a carrier that traps itself beside it, since such a trap wasn't sought at every charge. So the values that this is likeliest to change aren't given, and the others are for the structures that were found."]}, "run_times": {"this_property": ["Our DFT code, r²SCAN single point (14 atoms, 60 k-points): 17 s on 4 vCPUs (Intel Xeon).", "Our DFT code, HSE06 single point (14 atoms, 64 k-points): 25 s on 16 vCPUs (AMD EPYC).", "Our DFT code, r²SCAN single point with band energies (14 atoms, 180 k-points, bands at 4 k-points): 10 s on 4 vCPUs (Intel Xeon 6975P-C).", "Our DFT code, r²SCAN DFPT Γ-point phonons, permittivity and Born charges with their ground state (14 atoms, 90 k-points, further k-points of its own for the field's response): 3.3 min on 4 vCPUs (Intel Xeon Platinum 8375C).", "pydefect, finite-size charge corrections, 67 runs: 2 to 6 s each on 4 vCPUs, summing to 2.9 min.", "Its runs, timed or not, include those on the perfect crystal, and any on an element, but not those behind its hull of competing phases."]}}